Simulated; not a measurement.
{"formula": "Mg4ZrPd5", "space_group": "P4/mmm", "property": "magnetic ground state among collinear orders", "method": {"name": "r²SCAN", "program": "dft", "known_error": "On metals with no moment on V to Ni or in an f shell in our tests, it told rightly whether a magnet has a net moment or is an antiferromagnet in 4 of 7, gave moments to 7 of 18 that have no magnetic order, and made weak magnets' moments several times too large. Its competing phases and elements may have used any of our builds. Put on one zero, their energies agreed within 0.13 meV per atom in nine of ten, but about one magnetic run in fifty ended in another state."}, "notes": ["The moments are spins alone, and a site's is that within a sphere whose radius is about 0.4 of its atom's shortest bond."], "caution": "Some of these results are doubtful; see the notes after them.", "values": {"magnetic_order": "antiferromagnetic", "kind_of_order_is_decided_in_this_method": false, "net_moment_μB_per_formula_unit": 0.0, "site_moments_μB": {"Zr": [0.26, -0.26]}, "list_of_orders": [{"order": "parallel spins", "energy_meV_per_magnetic_atom": 0}, {"order": "the ground state's order (spins opposed in all of the Zr–Zr pairs at 16.78 Å)", "energy_meV_per_magnetic_atom": 0.1}, {"order": "no moments", "energy_meV_per_magnetic_atom": 11.6}]}, "structure": {"cell": {"a": 3.11, "c": 16.776}, "sites": [["Mg", "2g", 0, 0, 0.2108], ["Mg", "2g", 0, 0, 0.4039], ["Zr", "1a", 0, 0, 0], ["Pd", "1d", 0.5, 0.5, 0.5], ["Pd", "2h", 0.5, 0.5, 0.1122], ["Pd", "2h", 0.5, 0.5, 0.3077]], "relaxed_in": "r²SCAN", "starting_structure": "a calculated one from the Alexandria database"}, "ground_state": {"method": "r²SCAN", "program": "dft", "energy_above_hull_meV_per_atom": 10}, "notes_on_the_results": {"notes": ["By their coarse meshes of k-points, the list's energies can be several meV off.", "The magnetic order is undecided, since the lowest states are too close to rank with confidence. One of them has a net moment of 0.4 μB per formula unit, and the values are for another. Spins are parallel out to 16.75 Å, and opposed in all of the Zr–Zr pairs at 16.78 Å and in all at 17.06 Å. The spins form alternating (001) layers, 16.8 Å apart. DFT often gives a metal weak moments that the real one lacks, so this one's may not be real.", "This is the lowest state found from seven collinear starts. The list's distances and energies, per Zr, are from rougher runs with fewer k-points, on the structure relaxed from parallel spins. With the full k-points, and relaxed only where that promised a gain, this state lies 0.5 meV per Zr below parallel spins. Relaxing this order promised next to no gain, so its structure is the one to which the parallel start relaxed."]}}